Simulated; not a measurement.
{"formula": "Co2Ni4Cu", "space_group": "R-3m", "property": "Bader charges", "method": {"name": "r²SCAN, with Bader's analysis of the density", "program": "our DFT code", "known_error": "In our tests on over 100 crystals, our DFT code's and VASP's mean charges of an element differed by 0.01 e in the median, and by about 0.3 e at most, in perchlorates, where our DFT code's match a calculation with all the electrons."}, "notes": ["A Bader charge is not an oxidation state: in a salt it's usually smaller, and in an alloy it also counts how the atoms share the space.", "Our own script averages the atoms' charges, and gives any maximum of the density on a bond between two like atoms of a non-metal or metalloid to those atoms.", "Electrons between the atoms, as in an electride, count as an atom's unless the density has a maximum there.", "The remaining notes are on the crystal's structure and ground state.", "r²SCAN puts the magnetic metals Cr, Fe and Co too low in energy beside many of their compounds, so one that has been made can seem unstable, most of all where that element is among its competing phases.", "r²SCAN can give a metal moments that are too large, or that the real one lacks, and can choose the wrong order."], "caution": "The crystal's structure or ground state is in some doubt; see the notes after the results.", "values": {"mean_charges_e": {"Co": 0.13, "Ni": -0.07, "Cu": 0.01}, "mean_basin_volumes_Å3": {"Co": 10.4, "Ni": 10.8, "Cu": 10.9}}, "structure": {"cell": {"a": 2.463, "c": 42.763}, "sites": [["Co", "6c", 0, 0, 0.4289], ["Ni", "6c", 0, 0, 0.1429], ["Ni", "6c", 0, 0, 0.2846], ["Cu", "3a", 0, 0, 0]], "relaxed_in": "r²SCAN", "starting_structure": "a calculated one from the Alexandria database"}, "ground_state": {"method": "r²SCAN", "program": "our DFT code", "energy_above_hull_meV_per_atom": 31, "magnetic_order": "ferromagnetic", "kind_of_order_is_decided_in_this_method": false}, "notes_on_the_results": {"notes": ["The remaining notes are on the crystal's structure and ground state.", "The magnetic order is undecided, since the lowest states are too close to rank with confidence."]}, "run_times": {"this_property": ["Our DFT code, r²SCAN single point with Bader charges (7 atoms, 1,568 k-points, spin-polarised): 33 s on 16 vCPUs (AMD EPYC)."]}}